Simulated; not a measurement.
{"formula": "Sr2GaTaO6", "space_group": "Fm-3m", "property": "phonon spectrum", "method": {"name": "harmonic phonons by finite displacements in r²SCAN", "program": "Our DFT code for the forces and phonopy 4.13 for the interpolation, with our own scripts for the force constants and sums", "known_error": "In our tests of r²SCAN, 11 of 136 crystals with a measured structure had an imaginary mode, and in 7 crystals whose lowest mode was at 20i to 73i cm⁻¹, VASP's lay within 9 cm⁻¹ of it."}, "notes": ["The force constants are from frozen waves at 8 distinct wavevectors, on a superlattice that is at least 22 Å across.", "The LO–TO splitting is from Born charges and ε∞ found by perturbation theory in our DFT code with r²SCAN.", "The zone's boundary is listed only where a wave doubles the cell.", "The dispersion's lines are in the reciprocal axes of the conventional cell, and run from Γ up to the wave that doubles the primitive cell. At ζ = 0 the longitudinal modes have their shift for that direction.", "A negative frequency is an imaginary one.", "The values leave out spin–orbit coupling.", "The remaining notes are on the crystal's structure and ground state.", "A measured crystal that otherwise matches it is reported with a distortion to a lower symmetry, which the calculated one lacks.", "In a wide-gap oxide of Ti, V, Nb, Ta, Mo or W, the gap in r²SCAN is typically 0 to 15% below the measured edge of absorption, by our tests.", "With spin–orbit coupling a gap in r²SCAN is usually too narrow, so it needn't be nearer the real one than the gap without."], "caution": "Some of these results are doubtful; see the notes after them.", "values": {"has_imaginary_modes": true, "most_imaginary_frequency_cm-1": -95, "most_imaginary_at": "Γ", "highest_frequency_cm-1": 870, "optical_frequencies_at_gamma_cm-1": [-95, -95, -95, 123, 123, 123, 128, 128, 128, 247, 247, 247, 250, 250, 250, 284, 284, 284, 434, 434, 434, 585, 585, 631, 631, 631, 870], "frequencies_at_zone_boundary_cm-1": {"X": [-57, 91, 91, 101, 102, 102, 131, 131, 143, 173, 230, 234, 234, 256, 256, 285, 290, 290, 338, 338, 374, 374, 447, 461, 593, 620, 620, 620, 783, 837], "L": [86, 86, 100, 110, 110, 125, 135, 135, 163, 163, 172, 174, 194, 252, 254, 254, 268, 268, 360, 360, 386, 386, 444, 463, 526, 526, 665, 665, 806, 846]}, "dispersion_cm-1": {"(ζ, 0, 0)": {"ζ = 0": [-95, -95, -95, 0, 0, 0, 123, 123, 128, 128, 128, 151, 247, 247, 250, 250, 250, 284, 284, 284, 434, 434, 434, 452, 585, 585, 631, 631, 767, 870], "ζ = 1/2": [-78, 68, 68, 115, 115, 116, 123, 129, 129, 140, 140, 178, 236, 252, 252, 269, 274, 274, 302, 302, 414, 414, 446, 448, 589, 599, 626, 626, 777, 857], "ζ = 1": [-57, 91, 91, 101, 102, 102, 131, 131, 143, 173, 230, 234, 234, 256, 256, 285, 290, 290, 338, 338, 374, 374, 447, 461, 593, 620, 620, 620, 783, 837]}, "(ζ, ζ, 0)": {"ζ = 0": [-95, -95, -95, 0, 0, 0, 123, 123, 128, 128, 128, 151, 247, 247, 250, 250, 250, 284, 284, 284, 434, 434, 434, 452, 585, 585, 631, 631, 767, 870], "ζ = 1/2": [83, 85, 105, 107, 116, 133, 135, 136, 137, 158, 164, 176, 214, 243, 255, 271, 286, 309, 318, 327, 389, 402, 449, 454, 525, 598, 623, 665, 797, 847], "ζ = 1": [-57, 91, 91, 101, 102, 102, 131, 131, 143, 173, 230, 234, 234, 256, 256, 285, 290, 290, 338, 338, 374, 374, 447, 461, 593, 620, 620, 620, 783, 837]}, "(ζ, ζ, ζ)": {"ζ = 0": [-95, -95, -95, 0, 0, 0, 123, 123, 128, 128, 128, 151, 247, 247, 250, 250, 250, 284, 284, 284, 434, 434, 434, 452, 585, 585, 631, 631, 767, 870], "ζ = 1/4": [56, 58, 58, 83, 83, 109, 119, 122, 122, 133, 133, 146, 231, 252, 252, 275, 275, 276, 297, 297, 420, 420, 439, 458, 552, 552, 653, 653, 784, 861], "ζ = 1/2": [86, 86, 100, 110, 110, 125, 135, 135, 163, 163, 172, 174, 194, 252, 254, 254, 268, 268, 360, 360, 386, 386, 444, 463, 526, 526, 665, 665, 806, 846]}}, "density_of_states": {"bin_width_cm-1": 50, "percent_of_modes": [1, 8, 20, 9, 7, 14, 6, 6, 5, 4, 2, 4, 5, 3, 0, 2, 3, 1], "percent_imaginary": 0.8}, "mean_frequency_cm-1": null, "zero_point_energy_meV_per_atom": null, "vibrational_entropy_J_per_K_mol_atoms": null, "isochoric_heat_capacity_J_per_K_mol_atoms": null}, "structure": {"cell": {"a": 7.892}, "sites": [["Sr", "8c", 0.25, 0.25, 0.25], ["Ga", "4a", 0, 0, 0], ["Ta", "4b", 0.5, 0.5, 0.5], ["O", "24e", 0.2498, 0, 0]], "relaxed_in": "r²SCAN", "starting_structure": "a calculated one from the Open Quantum Materials Database"}, "ground_state": {"method": "r²SCAN", "program": "our DFT code", "energy_above_hull_meV_per_atom": 0, "magnetic_order": "none"}, "notes_on_the_results": {"notes": ["There are imaginary modes at 3 of the 8 wavevectors that were calculated. The lowest calculated mode is 95i cm⁻¹ at Γ. It has 100% of its kinetic energy on O. O moves furthest. So the crystal would distort at 0 K, unless zero-point motion prevents it. Heat can make such a structure stable, which harmonic phonons can't show.", "The optical frequencies at Γ are without the shift of the longitudinal modes, which takes none above the highest.", "The sums over the modes don't count as values, since they need every mode to be real. With every imaginary mode, which is 0.8% of all, taken as a real one of the same size, the sums over the zone give a mean frequency of 316 cm⁻¹, a zero-point energy of 58.7 meV per atom, and at 298 K an entropy of 23.4 and a heat capacity of 20.0 J/(K·mol of atoms). The lowest gap in the spectrum runs from 463 to 525 cm⁻¹."]}, "run_times": {"this_property": ["Our DFT code, r²SCAN single point, 13 runs: from 6 s (10 atoms, 4×4×4 k-mesh) to 21 s (20 atoms, 32 k-points) on 4 vCPUs (AMD EPYC), summing to 3.3 min.", "Our DFT code, r²SCAN single point, 25 runs (40 atoms, 16 k-points): 8 to 21 s each on 16 vCPUs, summing to 5.6 min.", "Our DFT code, r²SCAN DFPT permittivity and Born charges with their ground state (10 atoms, 4×4×4 k-mesh, further k-points of its own for the field's response): 13 s on 4 vCPUs (AMD EPYC).", "phonopy, phonon spectrum and thermal properties from given force constants (10 atoms): 2 s on 4 vCPUs (Intel Xeon).", "phonopy, phonon density of states from given force constants (10 atoms): 3 s on 4 vCPUs (Intel Xeon).", "phonopy, phonon dispersion from given force constants (10 atoms): 1 s on 4 vCPUs (Intel Xeon).", "Together these used 1.7 vCPU-hours."]}}